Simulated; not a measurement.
{"formula": "B6O", "space_group": "R-3m", "property": "refractive index and optical absorption", "method": {"name": "r²SCAN by independent particles, moved to HSE06's gap, without excitons, local fields, phonons or spin–orbit coupling", "program": "dft", "known_error": "In our tests on 54 crystals with direct gaps over 1.2 eV, it missed the refractive index measured below the gap by 3% on average, while Abbe numbers were about a quarter too high, and absorption near the edge was often only half the measured."}, "notes": ["The onsets share the error of HSE06's gap. In our tests on 150 semiconductors to which it gave 1 to 4 eV, HSE06 missed the measured gap by 0.3 eV on average, and was up to about 1 eV too narrow in ionic ones.", "Coordinates of k are in the reciprocal axes of the conventional cell.", "The remaining notes are on the crystal's structure and ground state.", "The gap in r²SCAN is typically 20 to 30% too narrow, by our tests."], "structure": {"cell": {"a": 5.372, "c": 12.28}, "sites": [["B", "18h", 0.1104, 0.8896, 0.3875], ["B", "18h", 0.1581, 0.8419, 0.1404], ["O", "6c", 0, 0, 0.122]], "relaxed_in": "r²SCAN", "starting_structure": "a measured one from the Crystallography Open Database"}, "values": {"refractive_index_at_long_wavelengths": 2.37, "electronic_permittivity": 5.62, "refractive_index_at_589_nm": 2.43, "refractive_index_at_589_nm_by_polarisation": {"across c": 2.39, "along c": 2.51}, "birefringence_at_long_wavelengths": 0.099, "birefringence_at_589_nm": 0.119, "abbe_number": 32, "onset_of_direct_absorption_at_1_per_μm_eV": 4.83, "onset_above_band_gap_eV": 2.03, "onset_of_direct_absorption_at_10_per_μm_eV": 5.39, "direct_absorption_at_589_nm_per_μm": 0, "efficiency_of_an_ideal_solar_cell_0.5_μm_thick_by_direct_absorption_percent": 0.1}, "ground_state": {"method": "r²SCAN", "program": "dft", "energy_above_hull_meV_per_atom": 0, "magnetic_order": "none"}, "notes_on_the_results": {"notes": ["Every transition is moved up by 0.68 eV, which makes the least direct gap 2.80 eV, as in HSE06. That is also its band gap.", "The transition across r²SCAN's least direct gap, at the zone-boundary point k = (0, 0, 1.5), is forbidden or nearly so: its Kane energy 2|p|²/m is under 0.01 eV. The first transition at that point whose mean Kane energy is 1 eV or more lies 2.50 eV higher.", "Direct absorption that is under 1 per μm, but can still matter in a thick piece, begins at the least direct gap of 2.80 eV.", "Some polarisation reaches 1 per μm at 4.79 eV, and at 5.10 eV all of them do, a spread of 0.32 eV. By axis, it is first reached at 5.10 eV across c and 4.79 eV along c.", "Up to 10 eV, the mean ε₂, smoothed, has a peak of 11 at 8.0 eV.", "Sunlight (AM1.5G) offers 3.1 mA/cm² above the band gap of 2.80 eV, of which a film 500 nm thick on a mirror, with no reflection at its front, absorbs 0.0. With only the radiative loss of a perfect absorber with that gap, a film's efficiency would be 0.1%."]}, "run_times": {"this_property": ["HSE06 single point with band energies (14 atoms, 108 k-points, bands at 2 k-points): 25 s on 16 vCPUs (Intel Xeon).", "r²SCAN single point with independent-particle optics, 2 runs (14 atoms, 196 k-points): 7 s (1 k-point for the optics, 18 empty bands) and 2.5 min (30 empty bands) on 4 vCPUs (Intel Xeon).", "Together these used 17 vCPU-minutes."]}}